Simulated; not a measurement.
{"formula": "Ba3Ca2Si2N6", "space_group": "C2/c", "property": "point defect", "of": {"defect": "Ba vacancy", "site": ["Ba", "8f", 0.0599, 0.2373, 0.9923]}, "method": {"name": "r²SCAN supercell at one k-point, searched from several starting structures in PBEsol, corrected for its size, and set against HSE06's band edges", "program": "VASP 6.6.1, with our DFT code for the band edges and the permittivity, and pydefect 0.10.1 for the correction", "known_error": "This sort of defect wasn't checked systematically, but donors' levels deeper than 0.1 eV were 0.4 eV from measured ones on average, and anion vacancies' 0.6 eV, and localised holes were up to 0.8 eV too deep; formation energies were 0.5 eV off for Schottky and Frenkel pairs, nearly all in halides, and a like calculation of neutral oxygen vacancies was 0.8 eV off."}, "notes": ["At a charge of 0 or above, the vacancy's holes can bond the anions around it in many ways. So further starting structures brought those anions together, or moved one towards the empty site. The most promising new structures, if any, were also relaxed in r²SCAN, and count where it finds them clearly lower. A still lower one isn't ruled out.", "The remaining notes are on the crystal's structure and ground state.", "The gap in r²SCAN is typically 20 to 30% too narrow, by our tests."], "caution": "Some of these results are doubtful; see the notes after them.", "structure": {"cell": {"a": 10.06, "b": 6.833, "c": 13.288, "beta": 101.51}, "sites": [["Ba", "4e", 0, 0.0964, 0.25], ["Ba", "8f", 0.0599, 0.2373, 0.9923], ["Ca", "8f", 0.152, 0.4406, 0.7174], ["Si", "8f", 0.221, 0.3511, 0.4205], ["N", "8f", 0.0637, 0.4535, 0.3707], ["N", "8f", 0.1671, 0.1036, 0.6613], ["N", "8f", 0.2126, 0.0908, 0.4461]], "relaxed_in": "r²SCAN", "starting_structure": "a calculated one from the Materials Project"}, "values": {"host_band_gap_eV": 2.63, "stable_charges": [0, -1, -2], "further_charges_may_be_stable": true, "transition_levels": [{"charges": "0/-1", "above_valence_band_eV": null, "below_conduction_band_eV": null}, {"charges": "-1/-2", "above_valence_band_eV": 0.76, "below_conduction_band_eV": 1.87, "kind": "hole localised at the defect"}], "formation_energy_with_fermi_level_at_valence_band_top_eV": {"0": null, "-1": 4.29, "-2": 5.05}, "formation_energy_with_fermi_level_in_mid_gap_eV": 2.42, "growth_for_these_energies": {"favours_the_defect": "most", "chemical_potentials_from_elements_at_0_K_eV": {"Ba": -0.62}, "in_equilibrium_with": ["N₂ gas at 1000 K and 1 bar", "solid BaSiN₂ from the Materials Project", "solid Ca₅Si₂N₆ from the Materials Project"]}, "opposite_growth": {"chemical_potentials_from_elements_at_0_K_eV": {"Ba": 0.0}, "in_equilibrium_with": ["elemental Ba"], "adds_to_formation_energy_eV": 0.62}, "unpaired_electrons": {"-1": 1, "-2": 0}, "capture_of_a_carrier": {"charge_before": -1, "captures": "electron", "zero_phonon_line_eV": 1.87, "relaxation_energy_eV": 0.61, "mean_phonon_energy_meV": 59, "huang_rhys_factor": 10.3, "classical_barrier_to_nonradiative_capture_eV": 0.66, "emission_peak_if_radiative_eV": 1.26, "emission_width_at_300_K_eV": 0.49}}, "ground_state": {"method": "r²SCAN", "program": "our DFT code", "energy_above_hull_meV_per_atom": 0, "magnetic_order": "none"}, "notes_on_the_results": {"notes": ["Charges from +2 to −2 were calculated, in a supercell of 78 atoms whose images lie 10.1 Å apart. There, at one mean-value k-point, away from Γ, VASP relaxed 29 defect structures with PBEsol, and then, with r²SCAN, the best at each charge that the defect held. A relaxation stops, often at its first step in the second functional, once it is predicted to gain under 4 meV more in the first or 8 meV in the second, and that gain is counted. One that runs out of steps may have up to 50 meV left. The size correction (after Kumagai and Oba) uses a static permittivity of 16.4 to 19.9 by axis. Of two sites it is on the one that is lowest at a charge of −2, by 0.42 eV in PBEsol. Its other charges were started only there, and on another site its levels may differ.", "Aligned by the mean electrostatic potential, HSE06's valence-band top lies 0.53 eV below r²SCAN's, and its conduction-band bottom 0.14 eV above r²SCAN's, whose gap is 1.97 eV with the supercell's settings. Unless it is said below, a deep level stays put while those edges move, so its depth changes by that edge's shift.", "The level (0/−1) isn't given: a further hole may well be held like the one before it, but this method can't show how deeply. At the level (−1/−2) the hole is localised on a pair of N that were 2.81 Å apart. Its energy is taken from the orbital that it empties, in the distorted cell with that orbital filled, since r²SCAN would spread it out, and moves with the valence-band top from r²SCAN to HSE06. It isn't known whether the defect can turn positive.", "At a charge of −2, its 5 nearest N (at first 2.67 to 3.17 Å away) move about 0.1 Å outwards. At a charge of −1 the defect has the localised hole. It is shared by two N, which close from 2.81 to 2.64 Å and hold 45% and 27% of its orbital. Farther out, one Ba at 5.42 Å moves most, by 0.25 Å.", "At a charge of −1 the defect can capture an electron from the conduction-band bottom, which frees 1.87 eV. The atoms then move, by 3.6 amu^½ Å in mass-weighted distance, and give 0.61 eV to phonons, so the emission peaks at 1.26 eV. Of that relaxation, 0.21 eV is the correction for the cell's size, mostly for the ions' polarisation beyond it. The motion and its forces are only those within the cell. By the forces that set off that motion, the phonons' mean energy is 59 meV, and so the Huang–Rhys factor is 10. That makes the band 0.45 eV wide at half its height in the cold, and 0.49 eV at 300 K. The two states' parabolas cross 0.66 eV up, which is the classical barrier to capture without light. Any error in HSE06's gap passes into these energies. Stiff modes rule the phonons' mean energy, so the Huang–Rhys factor is a lower bound. In our tests in GaN, this method's emission peaks were 0.15 to 0.9 eV too low.", "These further numbers aren't settled. A state at a charge of +2 isn't counted, since this method can't put a further, loosely held hole on the same footing as the trapped first one. If it is counted, then by r²SCAN's own states, at +2, +1, 0, −1 and −2, without the trapped one, (0/−1) lies 0.46 eV inside the valence band, and (+2/−1) lies 0.10 eV above the valence-band top. A carrier in a wide orbital is counted from its band edge there, and moves with it from r²SCAN to HSE06. The energy of so spread a hole depends on the cell. At its one k-point, the perfect crystal's highest filled level lies 0.12 eV below the valence-band top.", "With the Fermi level at the valence-band top, Ca on Ba's site and a distant vacancy of Ca together cost 1.5 eV less, so there this vacancy may turn into such a pair.", "These numbers aren't settled, and are only for information. With the Fermi level at the valence-band top, the formation energy came out at 4.22 eV or less at a charge of 0. A bound isn't a run's energy, but that of the next charge with a weakly bound carrier added.", "N₂ is taken as no richer than at 1000 K and 1 bar, and all else is at 0 K. With the Fermi level less than 0.11 eV below the conduction-band bottom its energy is below zero, so it would form until it had pushed the Fermi level back.", "HSE06 often makes so wide a gap too narrow, by a few tenths of an eV or, in the widest, by over 2 eV, so levels may lie further from one edge or both than is given, and one just inside the true gap may be missed. The edges' error also passes into the formation energies of charged states, and of those with a shallow or localised carrier."]}, "run_times": {"this_property": ["Our DFT code, r²SCAN single point (26 atoms, 24 k-points): 15 s on 4 vCPUs (AMD EPYC).", "Our DFT code, HSE06 single point with band energies (26 atoms, 30 k-points, bands at 2 k-points): 3.7 min on 16 vCPUs (AMD EPYC).", "Our DFT code, r²SCAN single point with band energies (26 atoms, 42 k-points, bands at 4 k-points): 9 s on 16 vCPUs (AMD EPYC).", "Our DFT code, r²SCAN DFPT Γ-point phonons, permittivity and Born charges with their ground state (26 atoms, 36 k-points, further k-points of its own for the field's response): 2.3 min on 16 vCPUs (AMD EPYC).", "pydefect, finite-size charge corrections, 32 runs: 2 to 10 s each on 4 vCPUs, summing to 94 s.", "Its runs, timed or not, include those on the perfect crystal, and any on an element, but not those behind its hull of competing phases."]}}